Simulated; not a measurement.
{"formula": "K3Sr2US6", "space_group": "C2/m", "property": "band gap", "method": {"name": "HSE06, without phonons or spin–orbit coupling", "program": "dft", "known_error": "We have no test on such magnets, and in our tests on four magnetic dioxides of actinides HSE06 missed the measured gap by 0.3 eV on average."}, "notes": ["The least direct gap is taken within one spin.", "Spin–orbit coupling, which is left out, splits a partly filled f shell, and may change this gap markedly.", "Coordinates of k are in the reciprocal axes of the conventional cell.", "The remaining notes are on the crystal's structure and ground state.", "A partly filled 5f shell has several states in r²SCAN, and a calculation can end in one that is up to 0.1 eV per atom above the lowest, with another gap and another ranking of the magnetic orders.", "The ground state's moments on uranium are the spins alone, without the orbital moments that spin–orbit coupling brings. The real moments on uranium, and their order, may be quite different, or they may vanish.", "r²SCAN puts the filled 5f levels of uranium too high and the empty ones too low, so the real gap may be much wider than r²SCAN's.", "r²SCAN+rVV10 can choose the wrong magnetic order, or give one to a crystal that really has none."], "caution": "The crystal's structure or ground state is in some doubt; see the notes after the results.", "structure": {"cell": {"a": 7.298, "b": 12.623, "c": 7.625, "beta": 108.71}, "sites": [["K", "2a", 0, 0, 0], ["K", "4g", 0, 0.328, 0], ["Sr", "4h", 0, 0.1663, 0.5], ["U", "2d", 0, 0.5, 0.5], ["S", "4i", 0.2716, 0, 0.7088], ["S", "8j", 0.2201, 0.3499, 0.7093]], "relaxed_in": "r²SCAN+rVV10", "starting_structure": "a calculated one from the Alexandria database"}, "values": {"band_gap_eV": 2.84, "gap_type": "indirect", "valence_top_at": "zone-boundary point k = (0.5, 0.5, −0.5)", "conduction_bottom_at": "zone-boundary point k = (0, 0, 0.5)", "least_direct_gap_eV": 2.9, "least_direct_gap_at": "zone-boundary point k = (0.5, 0.5, 0)", "band_gap_with_spin_orbit_eV": null}, "ground_state": {"method": "r²SCAN+rVV10", "program": "dft", "energy_above_hull_meV_per_atom": 0, "band_gap_eV": 1.47, "band_gap_with_spin_orbit_eV": 1.23, "magnetic_order": "ferromagnetic", "kind_of_order_is_decided_in_this_method": false}, "notes_on_the_results": {"notes": ["Both edges belong to the majority spin.", "HSE06 with spin–orbit coupling isn't set up here for magnets. The change that the coupling makes in r²SCAN+rVV10 would leave a gap of 2.61 eV, but what it does to this partly filled shell there needn't hold in HSE06.", "The remaining notes are on the crystal's structure and ground state.", "The magnetic order is undecided, since the lowest states are too close to rank with confidence. The spins lie 7.3 Å or more apart and hardly couple, so they would be paramagnetic at all but the lowest temperatures."]}, "run_times": {"this_property": ["HSE06 single point with band energies, 2 runs (12 atoms, 3×3×3 k-mesh, bands at 6 k-points, spin-polarised): 3.2 to 5.2 min each on 16 vCPUs (Intel Xeon).", "PBEsol+U single point, 2 runs (12 atoms, 8 k-points, spin-polarised): 18 to 19 s each on 4 vCPUs (Intel Xeon).", "PBEsol+U search for the lowest filling of the orbitals (12 atoms, 8 k-points, spin-polarised, light settings): 41 s on 4 vCPUs (AMD EPYC).", "Together these used 2.3 vCPU-hours."]}}